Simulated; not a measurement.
{"title": "On β-Si₃N₄(0001) with 6.0 F and 6.0 NH per nm², SiCl₄ hands one Cl to one Si atom, and leaves with one of the surface's halogen atoms", "sort": "barrier of a ligand exchange", "process": "A model of a step in thermal atomic layer etching. Materials and reagents are varied systematically, so this pair needn't be a known or workable etch.", "equation": "F* + SiCl₄ → Cl* + SiFCl₃", "notation": "A star marks what is bound to the surface. Each gas is the one written molecule, though some would condense or form dimers, as those of Al and Ga do strongly.", "surface": "β-Si₃N₄(0001) with 6.0 F and 6.0 NH per nm². The reacting atom is one of the top Si atoms, chosen for its bonds to F. It starts with 3 N and 1 F as neighbours, of which 1 F is terminal. Only paths that hand the ligand to that atom were searched.", "series": [{"series": "On fluorides and fluorinated surfaces, SiCl₄ hands one Cl to a metal atom, and leaves with one of the surface's halogen atoms", "what_changes": "the surface", "here": "β-Si₃N₄(0001) with 6.0 F and 6.0 NH per nm²"}, {"series": "On β-Si₃N₄(0001) with 6.0 F and 6.0 NH per nm², a reagent hands one Cl to one Si atom, and leaves with one of the surface's halogen atoms", "what_changes": "the reagent", "here": "SiCl₄"}, {"series": "On β-Si₃N₄(0001) with 6.0 F and 6.0 NH per nm², MCl₄ hands one Cl to one Si atom, and leaves with one of the surface's halogen atoms", "what_changes": "the central atom M", "here": "Si"}, {"series": "On β-Si₃N₄(0001) with 6.0 F and 6.0 NH per nm², a compound of Si hands one Cl to one Si atom, and leaves with one of the surface's halogen atoms", "what_changes": "the ligands that stay", "here": "SiCl₄"}, {"series": "On β-Si₃N₄(0001) with 6.0 F and 6.0 NH per nm², SiL₄ hands one L to one Si atom, and leaves with one of the surface's halogen atoms", "what_changes": "the ligand L", "here": "Cl"}], "method": {"slab": "The slab was cut from the bulk crystal, with five atomic planes. Its lowest layers are held at the bulk's places, and their cut bonds are capped with H. Its top was annealed with the learned potential PET-MAD-S 1.6, and r²SCAN+rVV10 then chose among several forms. For this record DFT relaxed all but the 60 held atoms of the slab's 141 (Si₄₅N₆₀H₂₇F₉), in a periodic cell of 13.16 by 13.16 Å at 120° (1.50 nm²) that is 25 Å high.", "dft": "Plane-wave PAW DFT, with a cutoff of 570 eV (around which the plane waves fade out), the Γ point alone, Gaussian smearing of 0.02 eV and a dipole correction. Each gas is one molecule in a box, at the same cutoff. Structures were converged on r²SCAN+rVV10's own forces, to 0.03 eV/Å unless a doubt says otherwise, by our optimiser, in which a learned potential only chooses the next point. Each energy is then a single point with a search for lower electronic states, magnetic ones included. The values in HSE06-D3(BJ), rev-vdW-DF2, RPBE and ωB97M-V are such single points on r²SCAN+rVV10's structures, and not those methods' own minima or saddles. RPBE has no dispersion term, so can put a state that dispersion binds, as it does a large adsorbed molecule, far too high.", "search": "Paths were searched with the potential PET-MAD (PET-MAD-S 1.6, learned from r²SCAN without spin), with D3(BJ) added. From 4 choices of reacting atoms it relaxed 209 poses with the bonds half made, tried to climb from 21 of them to saddles, and drove the bonds from 20 other starts, and found 33 paths, repeats included. One of the lowest paths was then tried in DFT. Each saddle has a negative curvature in DFT, and was followed down on both sides. A lower path, or another reaction altogether, may exist. Any barrier between the gas and the path's start wasn't searched for in DFT. Where a path's products lie above its saddle, it was ranked mostly by their energy in the potential. The potential also searched for deeper bound states, from about 30 starts in which the ligand had already passed. By the potential, none was deep enough for its rise to the products to exceed the path's largest.", "clusters": "A value “on a cluster” is the slab's in ωB97M-V, plus the named method's less ωB97M-V's on H6Cl4FN3Si2, which is cut from each structure around the reacting atoms, with H on its 5 cut bonds. A gas is its own cluster. Those runs are the DFT code's, all-electron and scalar-relativistic, with the functionals in x2c-TZVPPall with added diffuse functions, and with no counterpoise correction. CCSD(T) is on restricted Hartree–Fock orbitals, with a frozen core and frozen natural orbitals, in x2c-TZVPPall, and MP2 adds the step to x2c-QZVPPall with diffuse functions, without extrapolating. Whatever the cluster leaves out, such as most of a molecule's binding by dispersion, stays the hybrid's. As a test of the cut, the change from r²SCAN+rVV10 to ωB97M-V in the barrier differs by 0.04 eV between cluster and slab, or 2% of that value.", "zero_point_terms": "They are harmonic, from the vibrations of 11 atoms at and around the reacting bonds, with all the others held.", "warnings": "The optimiser's points go through the program's interface for dynamics, which can warn of a trajectory's energy whenever the search jumps to an unrelated structure. A real change of electronic state at a given structure shows against its single point, and is then listed as a doubt."}, "known_errors": ["This sort missed our check against the temperatures at which chlorosilanes begin to exchange Cl for F on fluoride powders, which tests only an order. Over 14 cases, the path's highest point over the free reagent in r²SCAN+rVV10 put 16 of 22 like pairs (73%) in the measured order, where the mark was 75% and chance gives 50%. No other reagent or sort of surface was tested. Si(CH₃)₄, which doesn't react, lay above SiCl₄ on 5 of the 5 fluorides that have both values, where the mark was 5 of 6. No single step's measured barrier was found.", "A search with twice the effort and another seed led DFT to a highest saddle or a product over 0.1 eV lower in 8 of 28 repeated cases (by up to 1.19 eV), and to another sort of outcome in 3. On bare oxides alone, it found a lower one in 4 of 7. A finer k-mesh changed 14 cases' energies by 0.003 eV on average (0.4% of their mean size), and by at most 0.01.", "Molecules and crystals passed our check of the changes between like cases, against measured or tabulated enthalpies, which include the vibrations that these energies lack. r²SCAN+rVV10's mean errors, with their shares of the enthalpies' mean size, were 0.17 eV (5%) for 19 sublimations of halides, 0.10 eV (9%) for 13 gaseous dimers and adducts, 0.31 eV (33%) for 9 gas reactions that each exchange two to four F for Cl (half of it from InF₃ alone) and 0.33 eV (35%) for 4 reactions that form gaseous acetylacetonates. In the first two groups its values mostly lie above the enthalpies. On r²SCAN+rVV10's structures the four shares were 4, 8, 50 and 52% in HSE06-D3(BJ); 11, 10, 39 and 46% in rev-vdW-DF2; 43, 42, 41 and 53% in RPBE; 4, 5, 35 and 24% in ωB97M-V.", "Energies are electronic ones, extrapolated to no smearing, with no zero-point, thermal or entropy terms and no spin–orbit coupling. They hold for this slab and coverage, and the slab's size wasn't varied for this case."], "reacting_bonds": {"site_and_mechanism": "Si goes to a terminal F of the same Si atom", "bonds_to_form": ["Cl143–Si85", "Si142–F133"], "bonds_to_break": ["Si142–Cl143"], "bonds_free_to_break_or_stay": ["F133–Si85"]}, "outcome": "One saddle was found on the path.", "values": [{"quantity": "barrier", "definition": "The energy of the saddle less that of the path's start.", "eV": {"r²SCAN+rVV10": 2.39, "CCSD(T) on a cluster": 2.55, "HSE06-D3(BJ)": 2.39, "rev-vdW-DF2": 2.3, "RPBE": 2.94, "ωB97M-V": 2.38}, "agreement": "The slab's 4 methods with dispersion span 0.09 eV, or 4% of r²SCAN+rVV10's value.", "zero_point_term_to_add_eV": {"r²SCAN+rVV10": -0.01}}, {"quantity": "saddle's energy from the gas", "definition": "The energy of the saddle less that of the reactants apart. It's negative where the saddle lies below the gas's level.", "eV": {"r²SCAN+rVV10": 2.01, "CCSD(T) on a cluster": 2.15, "HSE06-D3(BJ)": 1.93, "rev-vdW-DF2": 1.98, "RPBE": 3.18, "ωB97M-V": 1.97}, "agreement": "The slab's 4 methods with dispersion agree on the sign, and span 0.08 eV, or 4% of r²SCAN+rVV10's value. RPBE, without dispersion, has the same sign as r²SCAN+rVV10.", "zero_point_term_to_add_eV": {"r²SCAN+rVV10": 0.0}}, {"quantity": "reverse barrier", "definition": "The energy of the saddle less that of the path's end.", "eV": {"r²SCAN+rVV10": 2.33, "CCSD(T) on a cluster": 2.5, "HSE06-D3(BJ)": 2.35, "rev-vdW-DF2": 2.2, "RPBE": 2.59, "ωB97M-V": 2.34}, "agreement": "The slab's 4 methods with dispersion span 0.15 eV, or 6% of r²SCAN+rVV10's value.", "zero_point_term_to_add_eV": {"r²SCAN+rVV10": -0.01}}, {"quantity": "largest rise", "definition": "Each method's own largest rise from one state to a later one, between the reactants and the products, among the states that it calculated. In r²SCAN+rVV10 it's from the path's start to the saddle.", "eV": {"r²SCAN+rVV10": 2.39, "CCSD(T) on a cluster": 2.55, "HSE06-D3(BJ)": 2.39, "rev-vdW-DF2": 2.3, "RPBE": 3.18, "ωB97M-V": 2.38}, "agreement": "The slab's 4 methods with dispersion span 0.09 eV, or 4% of r²SCAN+rVV10's value.", "zero_point_term_to_add_eV": {"r²SCAN+rVV10": -0.01}}, {"quantity": "adsorption energy", "definition": "The energy of the path's start less that of the reactants apart. It's negative where the gas binds, before it reacts. Only places near the reacting sites were searched.", "eV": {"r²SCAN+rVV10": -0.39, "CCSD(T) on a cluster": -0.4, "HSE06-D3(BJ)": -0.46, "rev-vdW-DF2": -0.32, "RPBE": 0.24, "ωB97M-V": -0.42}, "agreement": "The slab's 4 methods with dispersion agree on the sign, and span 0.14 eV, or 36% of r²SCAN+rVV10's value. RPBE, without dispersion, has the opposite sign to r²SCAN+rVV10.", "zero_point_term_to_add_eV": {"r²SCAN+rVV10": 0.01}}, {"quantity": "reaction energy", "definition": "The energy of the products apart less that of the reactants apart. It's negative where the step releases energy. The surface after was relaxed from this path's end, and may not be in its lowest form.", "eV": {"r²SCAN+rVV10": 0.12, "CCSD(T) on a cluster": 0.09, "HSE06-D3(BJ)": 0.05, "rev-vdW-DF2": 0.11, "RPBE": 0.24, "ωB97M-V": 0.08}, "agreement": "The slab's 4 methods with dispersion agree on the sign, and span 0.07 eV, or 58% of r²SCAN+rVV10's value. RPBE, without dispersion, has the same sign as r²SCAN+rVV10.", "zero_point_term_to_add_eV": {"r²SCAN+rVV10": 0.0}}, {"quantity": "reaction energy before anything leaves", "definition": "The energy of the path's end less that of the reactants apart.", "eV": {"r²SCAN+rVV10": -0.32, "CCSD(T) on a cluster": -0.36, "HSE06-D3(BJ)": -0.42, "rev-vdW-DF2": -0.22, "RPBE": 0.59, "ωB97M-V": -0.37}, "agreement": "The slab's 4 methods with dispersion agree on the sign, and span 0.20 eV, or 62% of r²SCAN+rVV10's value. RPBE, without dispersion, has the opposite sign to r²SCAN+rVV10.", "zero_point_term_to_add_eV": {"r²SCAN+rVV10": 0.01}}, {"quantity": "desorption energy of what leaves", "definition": "The energy of the products apart less that of the path's end. It includes the surface's relaxation afterwards, and no barrier to it was searched for.", "eV": {"r²SCAN+rVV10": 0.44, "CCSD(T) on a cluster": 0.44, "HSE06-D3(BJ)": 0.47, "rev-vdW-DF2": 0.33, "RPBE": -0.35, "ωB97M-V": 0.46}, "agreement": "The slab's 4 methods with dispersion agree on the sign, and span 0.14 eV, or 32% of r²SCAN+rVV10's value. RPBE, without dispersion, has the opposite sign to r²SCAN+rVV10.", "zero_point_term_to_add_eV": {"r²SCAN+rVV10": -0.02}}], "rate_constants": {"about": "log₁₀ of rates in s⁻¹ over one saddle at one site, by harmonic transition-state theory. Each takes its method's energies, and r²SCAN+rVV10's quantum vibrations of the atoms that the zero-point terms cover, with those under 50 cm⁻¹ raised to that. The spread is that of the methods with dispersion. It isn't the whole error, since tunnelling, other paths, anharmonic motion and the other atoms' entropy are left out. None is given where a barrier is too low for the theory, or from a molecule that the method binds by under 3kT. They haven't been checked against measurements, and aren't rates of growth or etching.", "tables": [{"of": "From the gas over the saddle. It's for a free site and an ideal gas at 1 Torr, and holds while adsorbed molecules mostly desorb again. None is given where they would mostly fill the site.", "rates": [{"celsius": 150, "log10_per_second": {"r²SCAN+rVV10": -23.7, "CCSD(T) on a cluster": -25.4, "HSE06-D3(BJ)": -22.8, "rev-vdW-DF2": -23.4, "RPBE": -37.6, "ωB97M-V": -23.2}, "spread_in_decades": 2.6}, {"celsius": 250, "log10_per_second": {"r²SCAN+rVV10": -19.0, "CCSD(T) on a cluster": -20.3, "HSE06-D3(BJ)": -18.2, "rev-vdW-DF2": -18.7, "RPBE": -30.2, "ωB97M-V": -18.6}, "spread_in_decades": 2.1}, {"celsius": 350, "log10_per_second": {"r²SCAN+rVV10": -15.7, "CCSD(T) on a cluster": -16.9, "HSE06-D3(BJ)": -15.1, "rev-vdW-DF2": -15.5, "RPBE": -25.2, "ωB97M-V": -15.4}, "spread_in_decades": 1.8}]}, {"of": "From the path's start over the saddle. The molecule can desorb instead, so this doesn't rank gases by how readily they react.", "rates": [{"celsius": 150, "log10_per_second": {"r²SCAN+rVV10": -16.7, "CCSD(T) on a cluster": -18.6, "HSE06-D3(BJ)": -16.7, "rev-vdW-DF2": -15.6, "RPBE": null, "ωB97M-V": -16.6}, "spread_in_decades": 3.0}, {"celsius": 250, "log10_per_second": {"r²SCAN+rVV10": -11.3, "CCSD(T) on a cluster": -12.9, "HSE06-D3(BJ)": -11.3, "rev-vdW-DF2": -10.4, "RPBE": null, "ωB97M-V": -11.2}, "spread_in_decades": 2.5}, {"celsius": 350, "log10_per_second": {"r²SCAN+rVV10": -7.6, "CCSD(T) on a cluster": -8.9, "HSE06-D3(BJ)": -7.6, "rev-vdW-DF2": -6.9, "RPBE": null, "ωB97M-V": -7.6}, "spread_in_decades": 2.0}]}, {"of": "Backwards from the path's end over the saddle. The molecule can desorb instead, so this doesn't rank gases by how readily they react.", "rates": [{"celsius": 150, "log10_per_second": {"r²SCAN+rVV10": -15.8, "CCSD(T) on a cluster": -17.8, "HSE06-D3(BJ)": -16.0, "rev-vdW-DF2": -14.3, "RPBE": null, "ωB97M-V": -15.9}, "spread_in_decades": 3.5}, {"celsius": 250, "log10_per_second": {"r²SCAN+rVV10": -10.5, "CCSD(T) on a cluster": -12.2, "HSE06-D3(BJ)": -10.7, "rev-vdW-DF2": -9.3, "RPBE": null, "ωB97M-V": -10.6}, "spread_in_decades": 2.9}, {"celsius": 350, "log10_per_second": {"r²SCAN+rVV10": -6.9, "CCSD(T) on a cluster": -8.3, "HSE06-D3(BJ)": -7.1, "rev-vdW-DF2": -5.9, "RPBE": null, "ωB97M-V": -7.0}, "spread_in_decades": 2.4}]}]}, "states": {"about": "All of these are r²SCAN+rVV10's, unless a key names another method. An atom's number is its place in the cell, and a bonded neighbour is any atom within about 1.3 times the sum of the covalent radii, which at a saddle can be a mere contact. Energies count from the surface before the step, with any arriving gas far away. An imaginary wavenumber is from DFT's curvature along a direction that the optimiser's model gave, so its size is a lower limit. Stiff vibrations are the harmonic ones above 1300 cm⁻¹, of the atoms around the reacting bonds alone. A slab's gap and edges are those of the whole thin slab at its k-points, surface states and underside included, so they aren't the material's own. Where a molecule has no bound empty level, its LUMO is a state of its box. The dipole is the whole cell's, and is positive where its positive end is on top.", "in_order": [{"state": "the surface before the step", "is": "a minimum", "lengths_Å": {"F133–Si85": 1.59}, "stiff_vibrations_per_cm": [3558], "bonded_neighbours_Å": {"Si85": "F133 1.59, N99 1.69, N94 1.71, N79 1.72", "F133": "Si85 1.59"}, "bader_charges_e": {"Si85": 3.27, "F133": -0.88}, "gap_eV": {"r²SCAN+rVV10": 4.66, "HSE06-D3(BJ)": 5.05}, "band_edges_from_the_vacuum_eV": {"r²SCAN+rVV10": {"highest_filled": -6.26, "lowest_empty": -1.6}, "HSE06-D3(BJ)": {"highest_filled": -6.92, "lowest_empty": -1.87}}, "dipole_e_Å": -0.94}, {"state": "the arriving gas", "is": "a molecule of SiCl₄", "lengths_Å": {"Si142–Cl143": 2.02}, "bonded_neighbours_Å": {"Si142": "Cl146 2.02, Cl143 2.02, Cl144 2.02, Cl145 2.02", "Cl143": "Si142 2.02"}, "bader_charges_e": {"Si142": 3.03, "Cl143": -0.76}, "homo_lumo_gap_eV": {"r²SCAN+rVV10": 7.08, "HSE06-D3(BJ)": 7.89}}, {"state": "the path's start", "is": "a minimum", "energy_eV": -0.39, "lengths_Å": {"Cl143–Si85": 4.53, "Si142–F133": 3.36, "Si142–Cl143": 2.02, "F133–Si85": 1.59}, "stiff_vibrations_per_cm": [3558], "bonded_neighbours_Å": {"Si85": "F133 1.59, N99 1.69, N94 1.71, N79 1.72", "F133": "Si85 1.59", "Si142": "Cl143 2.02, Cl144 2.02, Cl146 2.02, Cl145 2.03", "Cl143": "Si142 2.02"}, "bader_charges_e": {"Si85": 3.27, "F133": -0.89, "Si142": 3.03, "Cl143": -0.75, "sum over the atoms from the gas": 0.03}, "gap_eV": {"r²SCAN+rVV10": 4.66, "HSE06-D3(BJ)": 5.05}, "dipole_e_Å": -0.88}, {"state": "the saddle", "is": "a saddle", "energy_eV": 2.01, "lengths_Å": {"Cl143–Si85": 2.41, "Si142–F133": 1.7, "Si142–Cl143": 2.34, "F133–Si85": 2.14}, "angles_deg": {"Si142–Cl143–Si85": 92, "F133–Si85–Cl143": 67, "Cl143–Si142–F133": 76, "Si85–F133–Si142": 125}, "imaginary_wavenumber_per_cm": 128, "stiff_vibrations_per_cm": [3564], "bonded_neighbours_Å": {"Si85": "N99 1.68, N94 1.71, N79 1.75, F133 2.14, Cl143 2.41", "F133": "Si142 1.70, Si85 2.14", "Si142": "F133 1.70, Cl146 2.04, Cl144 2.04, Cl145 2.10, Cl143 2.34", "Cl143": "Si142 2.34, Si85 2.41"}, "bader_charges_e": {"Si85": 3.14, "F133": -0.91, "Si142": 3.07, "Cl143": -0.72}, "gap_eV": {"r²SCAN+rVV10": 4.05, "HSE06-D3(BJ)": 4.93}, "dipole_e_Å": -1.18}, {"state": "the path's end", "is": "a minimum", "energy_eV": -0.32, "lengths_Å": {"Cl143–Si85": 2.06, "Si142–F133": 1.58, "Si142–Cl143": 3.78, "F133–Si85": 4.36}, "stiff_vibrations_per_cm": [3564], "bonded_neighbours_Å": {"Si85": "N99 1.69, N94 1.72, N79 1.73, Cl143 2.06", "F133": "Si142 1.58", "Si142": "F133 1.58, Cl146 2.01, Cl144 2.01, Cl145 2.01", "Cl143": "Si85 2.06"}, "bader_charges_e": {"Si85": 3.18, "F133": -0.87, "Si142": 3.14, "Cl143": -0.79}, "gap_eV": {"r²SCAN+rVV10": 4.66, "HSE06-D3(BJ)": 5.05}, "dipole_e_Å": -0.81}, {"state": "the surface after the step", "is": "a minimum", "lengths_Å": {"Cl143–Si85": 2.07}, "stiff_vibrations_per_cm": [3560], "bonded_neighbours_Å": {"Si85": "N99 1.69, N94 1.72, N79 1.73, Cl143 2.07", "Cl143": "Si85 2.07"}, "bader_charges_e": {"Si85": 3.18, "Cl143": -0.79}, "gap_eV": {"r²SCAN+rVV10": 4.66, "HSE06-D3(BJ)": 5.05}, "band_edges_from_the_vacuum_eV": {"r²SCAN+rVV10": {"highest_filled": -6.3, "lowest_empty": -1.64}, "HSE06-D3(BJ)": {"highest_filled": -6.95, "lowest_empty": -1.9}}, "dipole_e_Å": -0.97}, {"state": "the leaving gas", "is": "a molecule of SiCl₃F", "lengths_Å": {"Si142–F133": 1.57}, "bonded_neighbours_Å": {"F133": "Si142 1.57", "Si142": "F133 1.57, Cl144 2.01, Cl146 2.01, Cl145 2.01"}, "bader_charges_e": {"F133": -0.86, "Si142": 3.14}, "homo_lumo_gap_eV": {"r²SCAN+rVV10": 7.46, "HSE06-D3(BJ)": 8.19}}]}, "structures": {"about": "Positions in Å of the reacting groups and the atoms that hold them, with the vacuum along +z. The minima and saddles are r²SCAN+rVV10's. The slab is periodic in its plane, so two bonded atoms may be printed a cell apart.", "the path's start": "N79 1.99 1.40 11.54; Si85 1.54 2.22 12.98; N94 2.19 3.80 13.13; N99 -0.14 2.35 12.94; F133 2.03 1.40 14.25; Si142 3.01 0.27 17.26; Cl143 2.28 2.14 17.45; Cl144 1.58 -0.98 16.55; Cl145 4.59 0.28 15.98; Cl146 3.65 -0.40 19.06", "the saddle": "N79 1.96 1.39 11.63; Si85 1.47 2.24 13.08; N94 2.22 3.77 13.16; N99 -0.20 2.41 12.89; F133 2.92 1.14 14.21; Si142 2.89 0.94 15.90; Cl143 0.88 2.03 15.41; Cl144 1.80 -0.54 16.80; Cl145 4.70 -0.11 15.80; Cl146 3.53 2.56 16.95", "the path's end": "N79 1.98 1.39 11.57; Si85 1.51 2.23 13.01; N94 2.19 3.81 13.11; N99 -0.17 2.39 12.93; F133 4.60 -0.11 14.99; Si142 4.97 -0.11 16.53; Cl143 1.93 1.35 14.83; Cl144 3.52 -1.09 17.50; Cl145 6.74 -1.05 16.71; Cl146 5.08 1.81 17.13"}, "notes_on_the_results": {"doubts": ["The crystal's own narrow channels run straight through the slab, to its held back. Its lowest empty level lies at its back."]}, "run_times": ["search for a molecule's low forms with the learned potential OrbMol-v2, 2 runs (5 atoms): 13 to 18 s each on 8 vCPUs (AMD EPYC).", "search for the step's paths with the learned potential PET-MAD and D3(BJ) (146 atoms): 2,712 s on 16 vCPUs (Intel Xeon).", "r²SCAN+rVV10 relaxation, with the learned potential PET-MAD choosing the steps, 7 runs (141 to 146 atoms): 56 to 187 s each on 16 vCPUs (AMD EPYC, Intel Xeon).", "r²SCAN+rVV10 single point, with a search for lower electronic states, 10 runs (141 to 146 atoms): 69 to 208 s each on 16 vCPUs (AMD EPYC, Intel Xeon).", "r²SCAN+rVV10 relaxation of a molecule in the DFT code, with the learned potential PET-MAD choosing the steps, 3 runs (5 atoms): 16 to 76 s each on 8 vCPUs (AMD EPYC, Intel Xeon).", "r²SCAN+rVV10 single point of a molecule in the DFT code, with a search for lower electronic states, 5 runs (5 atoms): 22 to 96 s each on 8 vCPUs (AMD EPYC, Intel Xeon).", "r²SCAN+rVV10 search for saddles and their ends in the DFT code, with the learned potential PET-MAD choosing the steps (146 atoms): 676 s on 16 vCPUs (AMD EPYC).", "rev-vdW-DF2 single point of a molecule in the DFT code, with a search for lower electronic states, 4 runs (5 atoms): 15 to 26 s each on 8 vCPUs (AMD EPYC).", "RPBE single point of a molecule in the DFT code, with a search for lower electronic states, 4 runs (5 atoms): 8 to 12 s each on 8 vCPUs (AMD EPYC).", "HSE06-D3(BJ) single point of a molecule in the DFT code, with a search for lower electronic states, 4 runs (5 atoms): 16 to 29 s each on 8 vCPUs (AMD EPYC).", "ωB97M-V single point of a molecule in the DFT code, with a search for lower electronic states, 4 runs (5 atoms): 55 to 99 s each on 8 vCPUs (AMD EPYC).", "rev-vdW-DF2 single point, with a search for lower electronic states, 3 runs (141 atoms): 35 to 78 s each on 16 vCPUs (AMD EPYC, Intel Xeon).", "RPBE single point, with a search for lower electronic states, 3 runs (141 atoms): 25 to 36 s each on 16 vCPUs (AMD EPYC).", "HSE06-D3(BJ) single point, with a search for lower electronic states, 3 runs (141 atoms): 12 to 18 s each on one H200.", "ωB97M-V single point, with a search for lower electronic states, 3 runs (141 atoms): 25 to 32 s each on one H200.", "rev-vdW-DF2 single points on 4 structures in the DFT code, with a search for lower electronic states (146 atoms): 371 s on 16 vCPUs (Intel Xeon).", "RPBE single points on 4 structures in the DFT code, with a search for lower electronic states (146 atoms): 360 s on 16 vCPUs (Intel Xeon).", "HSE06-D3(BJ) single points on 4 structures in the DFT code, with a search for lower electronic states (146 atoms): 985 s on 16 vCPUs (Intel Xeon).", "ωB97M-V single points on 4 structures in the DFT code, with a search for lower electronic states (146 atoms): 2,149 s on 16 vCPUs (AMD EPYC).", "r²SCAN+rVV10 force constants by finite differences in the DFT code, 5 runs (141 to 146 atoms): 464 to 924 s each on 16 vCPUs (Intel Xeon).", "r²SCAN+rVV10 force constants by finite differences in the DFT code, 2 runs (5 atoms): 74 to 100 s each on 8 vCPUs (AMD EPYC).", "search for bound states with the learned potential PET-MAD and D3(BJ) (146 atoms): 331 s on 16 vCPUs (Intel Xeon).", "search for low forms with the learned potential PET-MAD and D3(BJ) (141 atoms): 1,810 s on 16 vCPUs (AMD EPYC).", "r²SCAN+rVV10 relaxation of a molecule in the DFT code, with the learned potential OrbMol-v2 choosing the steps, 2 runs (5 atoms): 16 to 17 s each on 16 vCPUs (AMD EPYC).", "single points of a molecule or a capped cluster in HSE06-D3(BJ), ωB97M-V, r²SCAN+rVV10, in a triple-zeta basis, in the DFT code, 7 runs (5 to 16 atoms): 5 to 36 s each on 8 vCPUs (AMD EPYC, Intel Xeon).", "CCSD(T) of a molecule or a capped cluster in a triple-zeta basis, with MP2 in a quadruple-zeta one, in the DFT code, 4 runs (5 to 11 atoms): 15 to 73 s each on 8 vCPUs (AMD EPYC, Intel Xeon).", "CCSD(T) of a molecule or a capped cluster in a triple-zeta basis, with MP2 in a quadruple-zeta one, in the DFT code, 3 runs (16 atoms): 63 to 122 s each on 32 vCPUs (AMD EPYC 9755, Intel Xeon)."]}